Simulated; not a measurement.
{"formula": "ZrRu", "space_group": "Pm-3m", "property": "a calculation that gave no result", "of": {"calculation": "a search for hops corrected by DFT", "settings": {"ion": "Ru", "by": "interstitial", "directions": 1}}, "method": {"name": "a search for hops corrected by DFT, for the crystal as relaxed in r²SCAN", "program": "UPET 0.3.1, and the DFT code"}, "structure": {"cell": {"a": 3.259}, "sites": [["Zr", "1a", 0, 0, 0], ["Ru", "1b", 0.5, 0.5, 0.5]], "relaxed_in": "r²SCAN", "starting_structure": "a measured one from the Crystallography Open Database"}, "ground_state": {"method": "r²SCAN", "program": "dft", "energy_above_hull_meV_per_atom": 0, "magnetic_order": "none"}, "notes_on_the_results": {"notes": ["No barrier is given for interstitial Ru, since DFT didn't settle the saddle in 10 steps from the learned potential's structure. The search ran in the learned potential PET-MAD, in a supercell of 54 atoms that repeats every 9.8 Å, with the crystal's lattice held. The interstitial is neutral, since the crystal is a metal. As the potential relaxes it in this supercell, without DFT, the interstitial is a pair of Ru atoms 2.17 Å apart that share one Ru site. Energies are counted from the interstitial's lowest form, and the potential's values, in the same supercell, are in brackets. Those values, all of the potential's other figures below and the lengths of the hops come from structures that the potential relaxed and DFT didn't. The hop calculated in r²SCAN is one in which 3 atoms move together, by 2.03, 1.09 and 1.08 Å, with its saddle at 1.56 eV (0.66). DFT's steps broke off before they had settled the saddle at 1.56 eV, so that energy is only the last step's, and is no result. The potential's own energies, on structures that it relaxed and DFT didn't, give 0.66 eV in this supercell. Taken as they stand, DFT's give a path in all three directions at 1.56 eV. That figure comes from a run that broke down, so it is no result. The potential's own figures are also in doubt, since the top of a hop that may decide the barrier changes from 0.66 to 0.39 eV between supercells of 54 and 216 atoms. Within one search, any second potential only recalculates the energies, with no atom moved, and its figures aren't given here."]}, "run_times": {"this_calculation": ["The learned potential PET-MAD, relaxations and nudged elastic bands for an interstitial's hops, then single points of the smaller cell in PET-OMat (55 atoms, at least 5 paths, minima and saddles relaxed again with 217 atoms): 5.2 min on 16 vCPUs (AMD EPYC).", "The learned potential PET-MAD, finite-difference Hessian to precondition DFT's steps, 2 runs (55 atoms): 34 to 35 s each on 4 vCPUs (Intel Xeon).", "r²SCAN single point, 13 runs (55 atoms, 54 k-points): 39 s to 2.4 min each on 16 vCPUs (AMD EPYC), summing to 20 min.", "Together these used 6.9 vCPU-hours."]}}